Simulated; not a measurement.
{"formula": "Ba2Ni4CuSi4", "space_group": "C2/m", "property": "orbital make-up of the electronic states", "method": {"name": "r²SCAN, with Löwdin's projections of the states", "program": "our DFT code", "known_error": "In our tests on 61 crystals, our DFT code and VASP agreed within 0.05 eV on a centre and 1 point on a share nine times in ten, but another choice of orbitals often changes a share by 10 to 60% of itself, and typically moves a centre by 0.1 eV, or by 0.3 for an early metal's d and 0.7 for a metal's p."}, "notes": ["Our DFT code projects the states on free atoms' orbitals, made orthogonal by Löwdin's method, and our own script averages over energy, so counts and shares are approximate.", "A shell's centre is the mean energy of the middle 80% of its filled states, over all its element's atoms, and its marks are the means around their 10% and 90% points. Its count includes its share of the bonds, so a formally empty shell has one too.", "Energies are from the Fermi level, and states are counted down to −12 eV, or −17 for Ba 5p and Si 3p. A shell may have gaps between its marks, so its centre is a mean and needn't be a level. Weight in a distant band can pull a mark far out, and the centre too.", "Densities of states are of both spins, and are converged to about 5%, except beside narrow peaks and in dips. Those at the Fermi level are averaged over about 0.1 eV, so beside a steep edge they take in its tail.", "The rest of the states lies in shells that aren't named, such as most elements' outer s, or in no orbital, as between the atoms. Most metals' empty p shells aren't projected on, so their neighbours' counts and shares take in part of that weight.", "The empty d shell of Ba is projected on for the shares, and not for the counts.", "The d shell of Ba is wide enough to take in part of the neighbours' states, so its weight at the Fermi level can be too high.", "These states are calculated without spin–orbit coupling, which would split Ba 5p."], "values": {"filled_shells": {"Ba 5p": {"electrons_per_atom": 6.0, "centre_eV": -13.68, "lower_mark_eV": -14.1, "upper_mark_eV": -13.0}, "Ni 3d": {"electrons_per_atom": 8.9, "centre_eV": -2.38, "lower_mark_eV": -4.0, "upper_mark_eV": -1.1}, "Cu 3d": {"electrons_per_atom": 9.7, "centre_eV": -3.68, "lower_mark_eV": -5.1, "upper_mark_eV": -2.2}, "Si 3p": {"electrons_per_atom": 3.3, "centre_eV": -3.2, "lower_mark_eV": -6.4, "upper_mark_eV": -0.7}}, "states_at_the_fermi_level_per_eV_per_atom": 0.6, "mean_states_per_eV_per_atom_in_ranges_from_the_fermi_level": {"−1.5 to 0 eV": 0.62, "−0.3 to 0 eV": 0.54, "0 to 0.3 eV": 0.5, "0 to 1.5 eV": 0.41}, "shares_at_the_fermi_level_percent": {"Ni 3d": 39, "Si 3p": 32, "Ba 5d": 18, "Cu 3d": 2, "the rest": 10}, "states_at_the_fermi_level_per_eV_per_atom_of_its_element": {"Ba 5d": 0.58, "Ni 3d": 0.64, "Cu 3d": 0.12, "Si 3p": 0.52}}, "structure": {"cell": {"a": 12.32, "b": 3.956, "c": 9.477, "beta": 118.45}, "sites": [["Ba", "4i", 0.3263, 0, 0.3607], ["Ni", "4i", 0.1655, 0, 0.9288], ["Ni", "4i", 0.464, 0, 0.8127], ["Cu", "2a", 0, 0, 0], ["Si", "4i", 0.0278, 0, 0.2916], ["Si", "4i", 0.3548, 0, 0.953]], "relaxed_in": "r²SCAN", "starting_structure": "a calculated one, made by putting other elements into a structure from the Materials Project or the Crystallography Open Database and relaxing it with the learned potential PET-OMat"}, "ground_state": {"method": "r²SCAN", "program": "our DFT code", "energy_above_hull_meV_per_atom": 39, "magnetic_order": "none"}, "notes_on_the_results": {"notes": ["Within 1.5 eV of the Fermi level the density of states, per eV and atom and averaged over about 0.1 eV, is highest (1.06) at the lower end of that range. Within 1.5 eV of the Fermi level it is lowest (0.32) at −0.60 eV."]}, "run_times": {"this_property": ["Our DFT code, r²SCAN single point with density of states, 2 runs (11 atoms, 10×10×10 k-mesh, 18×18×18 k-mesh for the density of states): 2.5 to 2.6 min each on 16 vCPUs (AMD EPYC).", "Of these, the runs added for the analysis of the shells (methods run: r²SCAN) used 40 vCPU-minutes.", "Of these, the runs added for the analysis of the Fermi level (methods run: r²SCAN) used 42 vCPU-minutes.", "A calculation may also rest on runs that weren't added for it."]}}